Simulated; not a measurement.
{"formula": "BP", "crystal": "BP", "space_group": "F-43m", "property": "how much a point defect lowers the lattice thermal conductivity", "of": {"defect": "S on P's site", "site": "4c (0.25, 0.25, 0.25)", "charge": 1, "unpaired_electrons": 0, "guest's_distance_from_that_site_in_r²SCAN_Å": 0.0, "masses_amu": {"S": 32.1, "P": 31.0}, "1e20_per_cm3_as_percent_of_the_atoms": 0.12}, "series": ["Defects on P's site in BP, at a charge of +1, as scatterers of heat", "S on P's site in BP, at each charge, as a scatterer of heat", "S on P's site in different crystals, at a charge of +1, as a scatterer of heat"], "method": {"programs": "VASP 6.6.1 for the forces, phono3py 4.13 for three-phonon scattering and the Boltzmann equation, FourPhonon 1.3 for four-phonon scattering, and our own scripts for the sum over the three lowest branches, isotope scattering (by Tamura's formula), relaxations, force constants and T-matrix", "steps": ["The defect's spin and starting structure were taken from a separate search of ours in VASP, among several structures. By that search's energies in r²SCAN, set against HSE06's band edges, this is its stable charge for Fermi levels from 0 to 1.91 eV above the valence-band top, in a gap of 1.96 eV.", "It was relaxed in r²SCAN in supercells of 64 and 216 sites, and from r²SCAN's structure in HSE06 and in PBEsol in 64, each at that method's own lattice constants, in a uniform background charge. Since one k-point can distort a defect in the small supercell, r²SCAN relaxed it there with 4 symmetric ones, and the force that one alone then leaves was taken out of the other two methods' relaxations. Its distances and stretching constants are given for the large supercell in r²SCAN, and for the small one in the other two.", "In each of those, force constants were calculated for the guest and its first neighbours, and for any far-moved or spin-bearing atoms and their neighbours, by moves of ±0.02 Å, with symmetry used for equivalent atoms. In r²SCAN's small supercell that was done for the nearest 17 atoms, out to about the second neighbours, and every method takes the outer ones' part from there. HSE06 and PBEsol take the change from the small supercell to the large one from r²SCAN. Further out, to about 9 Å, the change in the force constants comes from the defect's strain and the pure crystal's third-order constants.", "Each phonon's rate of scattering is the T-matrix's, which holds to all orders for one defect in an endless crystal (after Mingo and others, 2010). It's averaged over the defect's orientations, multiplied by the concentration, and added to the phonon's other rates. A rate that is given for a frequency is a weighted mean over the phonons within about 12% of it, each scaled to it as the fourth power (or within about 20% and as the square, for the pure crystal's). So near a sharp resonance it can be far from the rate at that very frequency. Mass and bonds interfere, so their separate parts don't add up to the whole. A resonance here is a frequency at which one scattering channel's phase shift rises through an odd multiple of π/2, where that channel scatters as strongly as it can. It may be sharp or very broad, and is counted only if the shift goes on by at least 0.1π before it falls back. The shifts are found with the crystal's spectrum smoothed over about 0.2% of its highest frequency, so a resonance that needs a sharper feature of that spectrum, such as a flat band's edge, isn't counted. In 200 tests on coarser grids of frequencies and wavevectors, 96% gave the same result within 3%. In the others the lowest resonance moved by up to 60%, or was found on only one grid.", "The pure crystal was relaxed in each method, at 0 K and with no thermal expansion. HSE06's was relaxed in r²SCAN with the hybrid's change in the forces and stress added, as found in a supercell of 64 atoms.", "Its harmonic force constants come from moving each atom by ±0.02 Å, in r²SCAN in a supercell of 216 atoms. HSE06's and PBEsol's are those, plus the method's own difference from r²SCAN in 64 atoms. Each supercell has one k-point, away from Γ, and a cutoff of 420 eV. The dipoles' long-range part has VASP's Born charges in PBEsol, and the electronic permittivity in r²SCAN from our DFT code.", "Its third- and fourth-order constants were fitted to the forces in small, randomly shaken supercells, in r²SCAN and in PBEsol. HSE06 has no fit of its own. It takes r²SCAN's, with the third order multiplied by 1.04, the ratio of the two methods' cubic forces in one shaken supercell.", "The conductivity is the lattice's alone, with three-phonon, four-phonon and natural isotope scattering, and is a mean over directions unless one is named. Relaxation times were summed over a mesh of 29,791 wavevectors, except in the three lowest branches, which our own script summed over 6,000 distinct ones that crowd towards Γ. There the three- and four-phonon rates are interpolated, with the three-phonon ones near Γ calculated on meshes two and four times as fine. For longer waves than were calculated, both are taken to fall as the square of the frequency. What the full solution of the Boltzmann equation adds to the relaxation times' result was taken from a mesh of 9,261 wavevectors, and the tunnelling between branches was added."], "known_error": "This method missed our pass mark against measurements at 300 K. For 11 impurities that give few free carriers, r²SCAN's added thermal resistivity is typically off by a factor of 1.6, either way, where the mark was 1.5. The worst three are off by 2.5 to 3, and the conductivity itself typically by 22%. Of 21 pairs of their samples that differ clearly, 15 are in the right order. A twelfth impurity gave no result. It's much worse for dopants that give free carriers. For five in Si, 3C-SiC and GaN, the measured added resistivity is typically four times r²SCAN's, and can be far more, probably because the carriers' own scattering is left out. So these values aren't those of a crystal with that many free carriers. The change in the force constants is cut off beyond the nearest atoms, in every method alike. Against r²SCAN's own forces for a frozen sound wave, on ten dopants, that put the bonds' part of the scattering off by about 10% in the middle of the acoustic band, and by a typical factor of 1.5 (2.7 at worst) at the lowest frequencies tested, either way. Against published calculations of 12 defects, r²SCAN's added resistivity is within 40% for nine. For three shallow dopants it's about two to four times smaller than theirs, which we haven't explained."}, "results": {"r²SCAN": {"mean_conductivity_at_300_K_without_free_carriers_W_per_m_K": {"pure": 452, "1e17 per cm³": 452, "1e18 per cm³": 451, "1e19 per cm³": 449, "1e20 per cm³": 428, "1e21 per cm³": 316}, "defects_per_cm3_that_lower_it_by": {"a tenth": 2.1e+20, "half": "over 1e21"}, "with_1e20_defects_per_cm3": {"fall_at_300_K_percent": 5.2, "added_thermal_resistivity_at_300_K_m_K_per_kW": 0.12, "conductivity_at_300_K_with_part_of_the_scattering_W_per_m_K": {"the change of mass alone": 451, "the change of the bonds alone": 431}, "other_conductivities_W_per_m_K": {"at 200 K": {"pure": 903, "with_defects": 820}, "at 400 K": {"pure": 297, "with_defects": 286}, "at 600 K": {"pure": 177, "with_defects": 173}, "with boundaries that limit free paths to 20 nm, at 300 K": {"pure": 34.1, "with_defects": 33.4}, "with boundaries that limit free paths to 100 nm, at 300 K": {"pure": 105, "with_defects": 101}, "with boundaries that limit free paths to 1000 nm, at 300 K": {"pure": 272, "with_defects": 257}}, "below_which_half_of_the_heat_is_carried_by_relaxation_times_at_300_K": {"frequency_THz": {"pure": 5.7}, "free_path_nm": {"pure": 540}}, "mean_scattering_rates_of_phonons_at_300_K_per_ns": {"1.5 THz": {"by_the_defects": 0.0021, "by_their_mass_alone": 4.2e-05, "by_their_bonds_alone": 0.0021, "in_the_pure_crystal": 2.3}, "2 THz": {"by_the_defects": 0.0066, "by_their_mass_alone": 0.00014, "by_their_bonds_alone": 0.0065, "in_the_pure_crystal": 4.8}, "3 THz": {"by_the_defects": 0.034, "by_their_mass_alone": 0.00075, "by_their_bonds_alone": 0.033, "in_the_pure_crystal": 7.2}, "4 THz": {"by_the_defects": 0.11, "by_their_mass_alone": 0.0027, "by_their_bonds_alone": 0.11, "in_the_pure_crystal": 6.8}, "6 THz": {"by_the_defects": 0.65, "by_their_mass_alone": 0.022, "by_their_bonds_alone": 0.62, "in_the_pure_crystal": 15}, "8 THz": {"by_the_defects": 3.3, "by_their_mass_alone": 0.13, "by_their_bonds_alone": 2.9, "in_the_pure_crystal": 36}}}, "lowest_resonance": "none up to 12 THz, below which over 90% of the pure crystal's heat is carried", "the_guest's_neighbours": [{"to": "4 B", "distance_Å": 1.99, "stretching_constant_eV_per_Å2": 4.3}], "P's_neighbours_in_the_pure_crystal": [{"to": "4 B", "distance_Å": 1.96, "stretching_constant_eV_per_Å2": 9.3}], "principal_stiffnesses_against_moving_that_atom_alone_eV_per_Å2": {"S": [17.8, 17.8, 17.8], "P in the pure crystal": [23.3, 23.3, 23.3]}}, "HSE06": {"mean_conductivity_at_300_K_without_free_carriers_W_per_m_K": {"pure": 513, "1e17 per cm³": 513, "1e18 per cm³": 513, "1e19 per cm³": 510, "1e20 per cm³": 489, "1e21 per cm³": 368}, "defects_per_cm3_that_lower_it_by": {"a tenth": 2.3e+20, "half": "over 1e21"}, "with_1e20_defects_per_cm3": {"fall_at_300_K_percent": 4.8, "added_thermal_resistivity_at_300_K_m_K_per_kW": 0.098, "conductivity_at_300_K_with_part_of_the_scattering_W_per_m_K": {"the change of mass alone": 512, "the change of the bonds alone": 491}, "other_conductivities_W_per_m_K": {"at 200 K": {"pure": 1010, "with_defects": 929}, "at 400 K": {"pure": 339, "with_defects": 327}, "at 600 K": {"pure": 202, "with_defects": 198}, "with boundaries that limit free paths to 20 nm, at 300 K": {"pure": 35.3, "with_defects": 34.7}, "with boundaries that limit free paths to 100 nm, at 300 K": {"pure": 112, "with_defects": 109}, "with boundaries that limit free paths to 1000 nm, at 300 K": {"pure": 305, "with_defects": 289}}, "below_which_half_of_the_heat_is_carried_by_relaxation_times_at_300_K": {"frequency_THz": {"pure": 5.9}, "free_path_nm": {"pure": 550}}, "mean_scattering_rates_of_phonons_at_300_K_per_ns": {"1.5 THz": {"by_the_defects": 0.0015, "by_their_mass_alone": 4.1e-05, "by_their_bonds_alone": 0.0015, "in_the_pure_crystal": 2.2}, "2 THz": {"by_the_defects": 0.0048, "by_their_mass_alone": 0.00013, "by_their_bonds_alone": 0.0047, "in_the_pure_crystal": 4.2}, "3 THz": {"by_the_defects": 0.024, "by_their_mass_alone": 0.00073, "by_their_bonds_alone": 0.024, "in_the_pure_crystal": 6.2}, "4 THz": {"by_the_defects": 0.078, "by_their_mass_alone": 0.0026, "by_their_bonds_alone": 0.076, "in_the_pure_crystal": 6.6}, "6 THz": {"by_the_defects": 0.49, "by_their_mass_alone": 0.022, "by_their_bonds_alone": 0.48, "in_the_pure_crystal": 12}, "8 THz": {"by_the_defects": 2.8, "by_their_mass_alone": 0.13, "by_their_bonds_alone": 2.6, "in_the_pure_crystal": 32}}}, "lowest_resonance": "none up to 12 THz, below which over 90% of the pure crystal's heat is carried", "the_guest's_neighbours": [{"to": "4 B", "distance_Å": 1.97, "stretching_constant_eV_per_Å2": 5.4}], "P's_neighbours_in_the_pure_crystal": [{"to": "4 B", "distance_Å": 1.96, "stretching_constant_eV_per_Å2": 10.1}], "principal_stiffnesses_against_moving_that_atom_alone_eV_per_Å2": {"S": [19.2, 19.2, 19.2], "P in the pure crystal": [24.1, 24.1, 24.1]}}, "PBEsol": {"mean_conductivity_at_300_K_without_free_carriers_W_per_m_K": {"pure": 475, "1e17 per cm³": 475, "1e18 per cm³": 475, "1e19 per cm³": 473, "1e20 per cm³": 456, "1e21 per cm³": 353}, "defects_per_cm3_that_lower_it_by": {"a tenth": 2.8e+20, "half": "over 1e21"}, "with_1e20_defects_per_cm3": {"fall_at_300_K_percent": 4.1, "added_thermal_resistivity_at_300_K_m_K_per_kW": 0.09, "conductivity_at_300_K_with_part_of_the_scattering_W_per_m_K": {"the change of mass alone": 474, "the change of the bonds alone": 457}, "other_conductivities_W_per_m_K": {"at 200 K": {"pure": 938, "with_defects": 871}, "at 400 K": {"pure": 314, "with_defects": 305}, "at 600 K": {"pure": 187, "with_defects": 184}, "with boundaries that limit free paths to 20 nm, at 300 K": {"pure": 33.5, "with_defects": 33.0}, "with boundaries that limit free paths to 100 nm, at 300 K": {"pure": 104, "with_defects": 101}, "with boundaries that limit free paths to 1000 nm, at 300 K": {"pure": 280, "with_defects": 268}}, "below_which_half_of_the_heat_is_carried_by_relaxation_times_at_300_K": {"frequency_THz": {"pure": 5.5}, "free_path_nm": {"pure": 600}}, "mean_scattering_rates_of_phonons_at_300_K_per_ns": {"1.5 THz": {"by_the_defects": 0.0018, "by_their_mass_alone": 4.7e-05, "by_their_bonds_alone": 0.0017, "in_the_pure_crystal": 2.5}, "2 THz": {"by_the_defects": 0.0055, "by_their_mass_alone": 0.00015, "by_their_bonds_alone": 0.0054, "in_the_pure_crystal": 4.5}, "3 THz": {"by_the_defects": 0.028, "by_their_mass_alone": 0.00085, "by_their_bonds_alone": 0.027, "in_the_pure_crystal": 5.9}, "4 THz": {"by_the_defects": 0.086, "by_their_mass_alone": 0.0031, "by_their_bonds_alone": 0.084, "in_the_pure_crystal": 6.4}, "6 THz": {"by_the_defects": 0.65, "by_their_mass_alone": 0.031, "by_their_bonds_alone": 0.64, "in_the_pure_crystal": 13}, "8 THz": {"by_the_defects": 2.8, "by_their_mass_alone": 0.15, "by_their_bonds_alone": 2.6, "in_the_pure_crystal": 41}}}, "lowest_resonance": "none up to 12 THz, below which over 90% of the pure crystal's heat is carried", "the_guest's_neighbours": [{"to": "4 B", "distance_Å": 1.97, "stretching_constant_eV_per_Å2": 5.2}], "P's_neighbours_in_the_pure_crystal": [{"to": "4 B", "distance_Å": 1.96, "stretching_constant_eV_per_Å2": 9.5}], "principal_stiffnesses_against_moving_that_atom_alone_eV_per_Å2": {"S": [17.9, 17.9, 17.9], "P in the pure crystal": [22.4, 22.4, 22.4]}}}, "agreement": "At 300 K, 1e20 of these defects per cm³ lower the mean conductivity by 5.2% in r²SCAN, 4.8% in HSE06 and 4.1% in PBEsol. So the methods roughly agree on the added resistivity, whose largest value is 1.35 times the smallest. Beside that of the P that it replaces, the guest's mean stiffness is 23% lower in r²SCAN, 20% lower in HSE06 and 20% lower in PBEsol. In every method the change of the bonds alone scatters more than that of mass. None of them has a resonance in the range that was searched.", "structure": {"host": {"cell_in_Å": {"r²SCAN": {"a": 4.532}, "HSE06": {"a": 4.516}, "PBEsol": {"a": 4.521}}, "sites_in_r²SCAN": [["B", "4a", 0.0, 0.0, 0.0], ["P", "4c", 0.25, 0.25, 0.25]], "starting_structure": "a measured one from the Crystallography Open Database"}, "the_guest's_place_in_r²SCAN_as_fractions_of_the_cell": [0.25, 0.25, 0.25], "nearby_atoms_in_r²SCAN_in_Å_from_the_guest_with_x_along_a_and_y_in_the_plane_of_a_and_b": [["S", 0.0, 0.0, 0.0], ["B", -1.15, -1.15, -1.15], ["B", 1.15, 1.15, -1.15], ["B", 1.15, -1.15, 1.15], ["B", -1.15, 1.15, 1.15], ["P", 2.27, 2.27, 0.01], ["P", -2.27, -2.27, 0.01], ["P", -2.27, 0.01, -2.27], ["P", -0.01, 2.27, -2.27], ["P", 2.27, 0.01, 2.27], ["P", -0.01, -2.27, 2.27], ["P", 2.27, -2.27, -0.01], ["P", 0.01, -2.27, -2.27], ["P", 2.27, -0.01, -2.27], ["P", -2.27, 2.27, -0.01], ["P", -2.27, -0.01, 2.27], ["P", 0.01, 2.27, 2.27]]}, "notes": {"on all the methods": ["These values are for this defect alone, spread at random, with no clusters or precipitates. The higher concentrations may be far more than the crystal can dissolve.", "A charged defect comes with free carriers or with other defects that balance its charge, and their own scattering is left out, as is any heat that carriers conduct. For a shallow dopant, the free carriers can scatter more than the dopant does.", "Spin–orbit coupling is left out.", "In r²SCAN, the added resistivity at 1e20 per cm³ changes by under 0.1% without the finest mesh of wavevectors, by relaxation times, and by 3.7% if the second neighbours' own force constants come from the strain alone.", "The pure crystal's own force constants and scattering rates were calculated once beforehand, in 77 core-hours, which the runs below leave out.", "VASP prints its BRMIX warning once in a charged cell's first, rough run, since that starts from neutral atoms' density. That one is harmless."]}, "run_times": ["r²SCAN relaxation in VASP (64 atoms): 192 s on 32 vCPUs (AMD EPYC).", "r²SCAN relaxation in VASP, 2 runs (64 to 216 atoms): 28 to 436 s each on 16 vCPUs (Intel Xeon).", "r²SCAN force constants in VASP, 3 runs (64 to 216 atoms): 239 to 1,045 s each on 16 vCPUs (AMD EPYC, Intel Xeon).", "the change in the force constants, and the supercell's stability, 4 runs: 1 to 2 s each on 4 vCPUs (AMD EPYC).", "the T-matrix, and the Boltzmann equation in phono3py, 3 runs: 271 to 405 s each on 16 vCPUs (AMD EPYC, Intel Xeon).", "the scattering's phase shifts, for any resonances, 3 runs: 91 to 94 s each on 16 vCPUs (AMD EPYC).", "HSE06 relaxation in VASP (64 atoms): 106 s on 16 vCPUs (Intel Xeon).", "HSE06 force constants in VASP (64 atoms): 488 s on 16 vCPUs (AMD EPYC).", "PBEsol relaxation in VASP (64 atoms): 53 s on 16 vCPUs (AMD EPYC).", "PBEsol force constants in VASP (64 atoms): 65 s on 16 vCPUs (AMD EPYC)."]}